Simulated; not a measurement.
{"formula": "MnWO4", "space_group": "P2/c", "property": "a calculation that gave no result", "of": "the paramagnet's gap, local moment and mass enhancement, from its frontier d bands alone", "method": {"name": "DMFT on the frontier bands, starting from the crystal as relaxed in r²SCAN+U (U = 1.7 eV on Mn and 3 eV on W)", "program": "Quantum ESPRESSO 7.5", "settings": {"bands": "r2scan", "kelvin": 600}, "in_general": "Dynamical mean-field theory, by quantum Monte Carlo without magnetic order, on only the r²SCAN d bands at the Fermi level, which must stand apart. U and J come from the constrained RPA, raised by 15% (PBEsol's by 30%) where only some d orbitals count. Only density–density terms are kept. Correlations between atoms, spin–orbit coupling and other bands, which may narrow a gap, are left out. Quantum ESPRESSO gives the bands, our DFT code U and J, w2dynamics the impurity's solution, and TRIQS the lattice sums. Our own scripts choose the bands, run the loop, fit the self-energy, and derive gaps, masses and γ."}, "notes": ["Its times may leave out other runs that it had begun."], "structure": {"cell": {"a": 4.824, "b": 5.771, "c": 5, "beta": 91.1}, "sites": [["Mn", "2e", 0, 0.1816, 0.25], ["W", "2f", 0.5, 0.6799, 0.25], ["O", "4g", 0.2483, 0.1263, 0.6048], ["O", "4g", 0.2898, 0.3969, 0.0578]], "relaxed_in": "r²SCAN+U (U = 1.7 eV on Mn and 3 eV on W)", "starting_structure": "a measured one from the Crystallography Open Database"}, "notes_on_the_results": {"notes": ["In r²SCAN without spin, Mn's d bands at the Fermi level lie too near its other d bands to be treated without them, given Hund's coupling, and other bands cross those."]}, "run_times": {"this_calculation": ["Quantum ESPRESSO, r²SCAN ground state and orbital-projected bands (12 atoms): 4.6 min on 16 vCPUs (AMD EPYC)."]}}